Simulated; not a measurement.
{"formula": "Ca2SnP", "space_group": "Cmcm", "property": "electric field gradients and quadrupole couplings", "method": {"name": "r²SCAN+rVV10", "program": "dft", "known_error": "In our tests on 74 crystals, 83 quadrupole couplings of various elements lay typically 10% from the measured ones, and within 25% four times in five, though small ones can be far off."}, "notes": ["The gradients are for atoms at rest. Vzz is the tensor's principal value of largest size. A coupling is the size of eQVzz/h, for the isotope's tabulated quadrupole moment Q (Stone, IAEA, INDC(NDS)-0833, 2021). A site's number counts its element's sites in the structure's order.", "Spin–orbit coupling is left out, which can move the gradients at and beside Sn. In our tests it moved some heavy elements' by next to nothing, and Bi's in Bi₂Se₃ by over half."], "caution": "Some of these results are doubtful; see the notes after them.", "values": {"sites": {"Ca1": {"Vzz_1e21_V_per_m2": 3.56, "asymmetry": 0.15, "Vzz_axis": "along c", "isotope": "43Ca", "quadrupole_coupling_size_MHz": 3.52, "highest_NQR_line_MHz": 0.752}, "Ca2": {"Vzz_1e21_V_per_m2": -3.98, "asymmetry": 0.3, "Vzz_axis": "along c (towards a neighbouring P)", "isotope": "43Ca", "quadrupole_coupling_size_MHz": 3.93, "highest_NQR_line_MHz": 0.834}, "Sn": {"Vzz_1e21_V_per_m2": -6.03, "asymmetry": 0.28}, "P": {"Vzz_1e21_V_per_m2": 1.9, "asymmetry": 0.73}}}, "structure": {"cell": {"a": 4.093, "b": 20.269, "c": 5.408}, "sites": [["Ca", "4c", 0, 0.0933, 0.25], ["Ca", "4c", 0, 0.2856, 0.25], ["Sn", "4c", 0, 0.4558, 0.25], ["P", "4c", 0, 0.6866, 0.25]], "relaxed_in": "r²SCAN+rVV10", "starting_structure": "a calculated one from the Open Quantum Materials Database"}, "ground_state": {"method": "r²SCAN+rVV10", "program": "dft", "energy_above_hull_meV_per_atom": 110, "magnetic_order": "none"}, "notes_on_the_results": {"notes": ["At Sn and P, a coarser mesh of k-points may change the gradient by up to a quarter, or by 0.04 × 10²¹ V/m² where it is small."]}, "run_times": {"this_property": ["r²SCAN+rVV10 single point with electric field gradients, 2 runs (8 atoms): 13 s (960 k-points) and 15 s (1,800 k-points) on 16 vCPUs (AMD EPYC)."]}}